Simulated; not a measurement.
{"formula": "ZnFe2(SO4)4·14H2O", "space_group": "P-1", "property": "Bader charges", "method": {"name": "r²SCAN+U+rVV10 (U = 2.5 eV on Fe), with Bader's analysis of the density", "program": "our DFT code", "known_error": "In our tests on over 100 crystals, our DFT code's and VASP's mean charges of an element differed by 0.01 e in the median, and by about 0.3 e at most, in perchlorates, where our DFT code's match a calculation with all the electrons."}, "notes": ["Sites are numbered by element in the order of the structure's list, and are given only where an element's atoms differ by 0.05 e or more.", "A Bader charge is not an oxidation state: in a salt it's usually smaller, and in an alloy it also counts how the atoms share the space.", "Our own script averages the atoms' charges, and gives any maximum of the density on a bond between two like atoms of a non-metal or metalloid to those atoms.", "The remaining notes are on the crystal's structure and ground state.", "In our tests on oxides, the gap in r²SCAN with a U missed measured ones by 0.5 eV on average, and was about as often too wide as too narrow.", "r²SCAN+U+rVV10 can choose the wrong magnetic order, or give one to a crystal that really has none."], "caution": "The crystal's structure or ground state is in some doubt; see the notes after the results.", "structure": {"cell": {"a": 6.355, "b": 6.267, "c": 14.896, "alpha": 87.03, "beta": 91.93, "gamma": 79.75}, "sites": [["Zn", "1a", 0, 0, 0], ["Fe", "2i", 0.3979, 0.3483, 0.3168], ["H", "2i", -0.0007, 0.7578, 0.1631], ["H", "2i", 0.0241, 0.3801, 0.2341], ["H", "2i", 0.0891, 0.138, 0.2756], ["H", "2i", 0.165, 0.2493, 0.111], ["H", "2i", 0.1901, 0.3444, 0.0119], ["H", "2i", 0.189, 0.3133, 0.4754], ["H", "2i", 0.2269, 0.8206, 0.1454], ["H", "2i", 0.2464, 0.5007, 0.6211], ["H", "2i", 0.2955, 0.9922, 0.6768], ["H", "2i", 0.2858, 0.0822, 0.4432], ["H", "2i", 0.3049, 0.6833, 0.5524], ["H", "2i", 0.3404, 0.7359, 0.9488], ["H", "2i", 0.3912, 0.9693, 0.9236], ["H", "2i", 0.4767, 0.0494, 0.7419], ["S", "2i", 0.0934, 0.7723, 0.3855], ["S", "2i", 0.3714, 0.4019, 0.8378], ["O", "2i", 0.0239, 0.0316, 0.665], ["O", "2i", 0.0542, 0.3614, 0.5779], ["O", "2i", 0.0754, 0.8494, 0.1262], ["O", "2i", 0.1009, 0.2699, 0.0505], ["O", "2i", 0.1713, 0.4126, 0.7829], ["O", "2i", 0.1484, 0.2585, 0.2453], ["O", "2i", 0.2303, 0.8338, 0.4583], ["O", "2i", 0.2348, 0.6448, 0.3206], ["O", "2i", 0.2933, 0.2388, 0.4352], ["O", "2i", 0.3151, 0.8877, 0.9644], ["O", "2i", 0.3348, 0.455, 0.9307], ["O", "2i", 0.3451, 0.6025, 0.6113], ["O", "2i", 0.4522, 0.9672, 0.6884], ["O", "2i", 0.4939, 0.5672, 0.7989], ["O", "2i", 0.5006, 0.1809, 0.8336]], "relaxed_in": "r²SCAN+U+rVV10 (U = 2.5 eV on Fe)", "starting_structure": "a calculated one from the Materials Project"}, "values": {"mean_charges_e": {"Zn": 1.47, "Fe": 2.06, "H": 0.65, "S": 4.09, "O": -1.34}, "charges_of_unlike_sites_e": {"O1": -1.41, "O2": -1.42, "O3": -1.26, "O4": -1.23, "O5": -1.41, "O6": -1.28, "O7": -1.41, "O8": -1.39, "O9": -1.27, "O10": -1.23, "O11": -1.41, "O12": -1.28, "O13": -1.27, "O14": -1.39, "O15": -1.41}, "mean_basin_volumes_Å3": {"Zn": 8.7, "Fe": 7.5, "H": 1.7, "S": 3.5, "O": 16.5}}, "ground_state": {"method": "r²SCAN+U+rVV10", "program": "our DFT code", "energy_above_hull_meV_per_atom": 1, "magnetic_order": "antiferromagnetic", "kind_of_order_is_decided_in_this_method": false}, "notes_on_the_results": {"notes": ["The remaining notes are on the crystal's structure and ground state.", "The magnetic order is undecided, since the lowest states are too close to rank with confidence."]}, "run_times": {"this_property": ["Our DFT code, r²SCAN+U+rVV10 single point with Bader charges (65 atoms, 72 k-points, spin-polarised): 3.8 min on 16 vCPUs (AMD EPYC)."]}}